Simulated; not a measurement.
{"formula": "SmVO4", "space_group": "I4_1/a", "property": "orbital make-up of the electronic states", "method": {"name": "r²SCAN, with Löwdin's projections of the states", "program": "our DFT code", "known_error": "In our tests on 61 crystals, our DFT code and VASP agreed within 0.05 eV on a centre and 1 point on a share nine times in ten, but another choice of orbitals often changes a share by 10 to 60% of itself, and typically moves a centre by 0.1 eV, or by 0.3 for an early metal's d and 0.7 for a metal's p."}, "notes": ["Our DFT code projects the states on free atoms' orbitals, made orthogonal by Löwdin's method, and our own script averages over energy, so counts and shares are approximate.", "A shell's centre is the mean energy of the middle 80% of its filled states, over all its element's atoms, and its marks are the means around their 10% and 90% points. Its count includes its share of the bonds, so a formally empty shell has one too.", "What a shell has below the lowest energy that is counted, as in the 2s bands of N, O and F, is left out, so its count can be short.", "Energies are from the valence-band top, and states are counted down to −12 eV. A shell may have gaps between its marks, so its centre is a mean and needn't be a level. Weight in a distant band can pull a mark far out, and the centre too.", "The shares of the highest filled and the lowest empty state are means over any states that are degenerate with them. Those within 0.3 eV can differ, since a flatter band nearby can outweigh that state.", "The rest of the states lies in shells that aren't named, such as most elements' outer s, or in no orbital, as between the atoms. Most metals' empty p shells aren't projected on, so their neighbours' counts and shares take in part of that weight.", "The d shell of Sm is wide enough to take in part of the neighbours' states, so its weight in the filled states can be too high.", "The remaining notes are on the crystal's structure and ground state.", "A real form can lie above another if it is made at high pressure or temperature. DFT can also misrank two forms, as r²SCAN puts rutile above anatase, and hcp Co above bcc.", "Sm is calculated as trivalent, with its 4f electrons held in the core, so their moment and levels are left out. Its PAW file is pslibrary's, regenerated with an added f projector that was set by agreement with VASP.", "Sm's empty 4f level may really lie below the conduction band, and narrow the gap.", "The gap in r²SCAN is usually too narrow, unless a real 4f level lies inside it."], "structure": {"origin_choice": 2, "cell": {"a": 5.095, "c": 11.484}, "sites": [["Sm", "4a", 0, 0.25, 0.125], ["V", "4b", 0, 0.25, 0.625], ["O", "16f", 0.138, 0.0009, 0.2957]], "relaxed_in": "r²SCAN", "starting_structure": "a calculated one from the Materials Project"}, "values": {"filled_shells": {"Sm 5d": {"electrons_per_atom": 1.1, "centre_eV": -2.94, "lower_mark_eV": -4.0, "upper_mark_eV": -1.1}, "V 3d": {"electrons_per_atom": 2.9, "centre_eV": -3.24, "lower_mark_eV": -4.1, "upper_mark_eV": -1.9}, "O 2p": {"electrons_per_atom": 4.8, "centre_eV": -2.14, "lower_mark_eV": -3.8, "upper_mark_eV": -0.4}}, "shares_within_0.3_eV_of_the_valence_band_top_percent": {"O 2p": 96, "V 3d": 1, "Sm 5d": 1, "the rest": 1}, "shares_within_0.3_eV_of_the_conduction_band_bottom_percent": {"V 3d": 70, "O 2p": 19, "Sm 5d": 8, "the rest": 3}, "shares_of_the_highest_filled_state_percent": {"O 2p": 98, "the rest": 1}, "shares_of_the_lowest_empty_state_percent": {"V 3d": 71, "Sm 5d": 14, "O 2p": 12, "the rest": 2}}, "ground_state": {"method": "r²SCAN", "program": "our DFT code", "energy_above_hull_meV_per_atom": 21, "magnetic_order_without_4f_moments": "none"}, "notes_on_the_results": {"notes": ["The remaining notes are on the crystal's structure and ground state.", "The crystal lies 21 meV per atom above another structure of this formula, a measured one (COD 1527826) in space group I4_1/amd."]}, "run_times": {"this_property": ["Our DFT code, r²SCAN single point with density of states (12 atoms, 6×6×6 k-mesh, 12×12×12 k-mesh for the density of states): 18 s on 16 vCPUs (AMD EPYC)."]}}